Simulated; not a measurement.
{"formula": "Dy2Rh3Si5", "space_group": "Ibam", "property": "electric field gradients and quadrupole couplings", "method": {"name": "r²SCAN", "program": "our DFT code", "known_error": "In our tests on 74 crystals, 83 quadrupole couplings of various elements lay typically 10% from the measured ones, and within 25% four times in five, though small ones can be far off."}, "notes": ["The gradients are for atoms at rest. Vzz is the tensor's principal value of largest size. A site's number counts its element's sites in the structure's order.", "In our tests on five metals of lanthanides with 4f in the core, each relaxed in both codes, our DFT code's and VASP's gradients at atoms other than the lanthanide and Pt differed by up to a quarter, and small ones and their asymmetries by more.", "The remaining notes are on the crystal's structure and ground state.", "Dy is calculated as trivalent, with its 4f electrons held in the core, so their moment and levels are left out. Its PAW file is pslibrary's, regenerated with an added f projector that was set by agreement with VASP."], "caution": "Some of these results are doubtful; see the notes after them.", "values": {"sites": {"Dy": {"Vzz_1e21_V_per_m2": null}, "Rh1": {"Vzz_1e21_V_per_m2": -6.56, "asymmetry": 0.2, "Vzz_axis": "along a"}, "Rh2": {"Vzz_1e21_V_per_m2": -2.61, "asymmetry": 0.83, "Vzz_axis": "at 42° to its shortest bond (to Si)"}, "Si1": {"Vzz_1e21_V_per_m2": 2.58, "asymmetry": 0.19}, "Si2": {"Vzz_1e21_V_per_m2": 2.82, "asymmetry": 0.54}, "Si3": {"Vzz_1e21_V_per_m2": -3.46, "asymmetry": 0.41}}}, "structure": {"cell": {"a": 9.838, "b": 11.57, "c": 5.703}, "sites": [["Dy", "8j", 0.2309, 0.3683, 0], ["Rh", "4a", 0, 0, 0.25], ["Rh", "8j", 0.1096, 0.64, 0], ["Si", "4b", 0.5, 0, 0.25], ["Si", "8g", 0, 0.2219, 0.25], ["Si", "8j", 0.1571, 0.1054, 0]], "relaxed_in": "r²SCAN", "starting_structure": "a calculated one from the Materials Project"}, "ground_state": {"method": "r²SCAN", "program": "our DFT code", "energy_above_hull_meV_per_atom": 0, "magnetic_order_without_4f_moments": "none"}, "notes_on_the_results": {"notes": ["In 10²¹ V/m², Vzz comes out as +4.89 (asymmetry 0.17) at Dy. That isn't given as a value, since the 4f electrons are frozen as a round shell, which leaves out their own gradient.", "By Löwdin's projections, Rh1's d orbitals hold 8.36 electrons, and dxy + dx²−y² − (dxz + dyz)/2 − dz² is −0.11, with z along the axis of Vzz; Rh2's d orbitals hold 8.42 electrons, and dxy + dx²−y² − (dxz + dyz)/2 − dz² is +0.05, with z along the axis of Vzz. These counts move charge from anions to cations, so they compare only between sites with like neighbours, and to about 0.03 electron. A positive imbalance makes Vzz more positive, but uneven p orbitals, which aren't counted, often outweigh it.", "At Si1, Si2 and Si3, a coarser mesh of k-points may change the gradient by up to a quarter, or by 0.04 × 10²¹ V/m² where it is small.", "Where the asymmetry is near 1, Vzz's sign and axis say little."]}, "run_times": {"this_property": ["Our DFT code, r²SCAN single point with electric field gradients, 2 runs (20 atoms): 15 s (288 k-points) and 21 s (576 k-points) on 16 vCPUs (AMD EPYC).", "Our DFT code, r²SCAN single point (20 atoms, 288 k-points): 20 s on 16 vCPUs (AMD EPYC).", "Together these used 15 vCPU-minutes."]}}